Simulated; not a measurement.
{"formula": "Mg3HgTe4", "space_group": "P-43m", "property": "thermal expansion", "method": {"name": "the quasi-harmonic approximation to first order (Grüneisen's relation), by finite displacements in r²SCAN+rVV10", "program": "The DFT code for the forces and stresses, with our own scripts for the phonons and their sums", "known_error": "In our test of r²SCAN on 31 insulators without moments, mostly simple and all bonded in three dimensions, the mean coefficient near 300 K was typically 9% from the measured one, and nine in ten were within 20%."}, "notes": ["The phonons are frozen waves at 6 special wavevectors, in supercells of up to 48 atoms, with the crystal pulled and pushed by up to 0.8%.", "The modes and the stiffness are kept as at 0 K, so above 300 K a real crystal's coefficient usually rises further than these do.", "The full quasi-harmonic approximation, which lets the crystal soften as it swells and here, as a simplification, takes each frequency as a straight line in the strain, tends to overshoot in insulators.", "The listed modes are at the volume of 0 K, and their Grüneisen parameters are for pressure from all sides. A single mode's is less sure than a group's, above all at a low frequency.", "Left out are defects, melting and other changes of phase, and any anharmonicity beyond the modes' shift with strain.", "A mean coefficient is over the directions, and at one temperature unless a range is named. The bulk moduli are Reuss's bound. Those at 0 and 300 K are the static lattice's at those temperatures' volumes, so they have only the softening that comes from swelling. The modes are grouped by frequency, and their Grüneisen parameters are weighted by heat capacity. Those, the thermal pressures and any compliances are at the volume of 0 K with zero-point motion, and the mean coefficient is the thermal pressure over three times the modulus there.", "Wavevectors q are in the reciprocal axes of the conventional cell.", "The values leave out spin–orbit coupling.", "The remaining notes are on the crystal's structure and ground state.", "The gap in r²SCAN+rVV10 is typically 20 to 30% too narrow, by our tests.", "With spin–orbit coupling a gap in r²SCAN+rVV10 is usually too narrow, so it needn't be nearer the real one than the gap without."], "caution": "Some of these results are doubtful; see the notes after them.", "structure": {"cell": {"a": 6.459}, "sites": [["Mg", "3c", 0, 0.5, 0.5], ["Hg", "1a", 0, 0, 0], ["Te", "4e", 0.2538, 0.2538, 0.2538]], "relaxed_in": "r²SCAN+rVV10", "starting_structure": "a calculated one, made by putting other elements into a structure from the Materials Project or the Crystallography Open Database and relaxing it with the learned potential PET-OMat"}, "values": {"mean_linear_expansion_at_300_K_1e-6_per_K": 4.7, "mean_linear_expansion_by_temperature_1e-6_per_K": {"100 K": null, "200 K": 3.9, "300 K": 4.7, "400 K": 5.1, "500 K": 5.2, "700 K": 5.4, "1000 K": 5.4, "1300 K": 5.5}, "mean_linear_expansion_from_300_to_1000_K_1e-6_per_K": 5.3, "fully_quasi_harmonic_expansion_at_300_K_1e-6_per_K": 4.9, "mean_gruneisen_parameter_at_300_K": 0.48, "mean_frequency_by_third_of_the_modes_cm-1": {"lowest": 44, "middle": 127, "highest": 252}, "gruneisen_parameter_by_third_of_the_modes": {"lowest": -1.3, "middle": 1.3, "highest": 1.6}, "part_of_mean_expansion_by_third_of_the_modes_1e-6_per_K": {"lowest": -4.6, "middle": 4.5, "highest": 4.8}, "thermal_pressure_at_300_K_MPa_per_K": 0.55, "zero_point_swelling_percent_of_volume": 0.39, "volume_at_300_K_Å3_per_atom": 33.87, "density_at_300_K_g_per_cm3": 4.8, "static_bulk_modulus_GPa": 40, "bulk_modulus_at_0_K_GPa": 39, "bulk_modulus_at_300_K_GPa": 39, "heat_capacity_at_constant_pressure_at_300_K_J_per_K_mol_atoms": 23.7, "specific_heat_at_300_K_J_per_g_K": 0.242, "calculated_wavevectors": [{"at": "q = (1/6, 0, 0)", "percent_of_zone": 7.4, "modes_as_cm-1_and_gruneisen_parameter": [[16, -0.8], [16, -0.8], [25, 0.3], [34, -2.8], [34, -2.8], [38, -1.8], [57, -2.0], [57, -2.0], [58, -2.0], [117, 1.4], [117, 1.7], [117, 1.7], [122, 1.3], [122, 1.2], [130, 1.5], [233, 1.94], [233, 1.92], [233, 1.92], [245, 1.68], [245, 1.68], [263, 1.52], [265, 1.3], [265, 1.3], [284, 1.07]]}, {"at": "X", "percent_of_zone": 3.7, "modes_as_cm-1_and_gruneisen_parameter": [[28, -1.5], [28, -1.5], [38, -0.9], [44, -1.5], [44, -1.5], [65, -1.0], [65, -1.0], [69, -1.2], [80, 0.8], [89, 1.4], [116, 1.8], [116, 1.8], [117, 1.2], [117, 1.4], [134, 1.5], [234, 1.93], [238, 1.77], [238, 1.77], [241, 1.7], [241, 1.7], [252, 1.49], [252, 1.49], [264, 1.51], [284, 1.06]]}, {"at": "q = (1/3, 1/6, 0)", "percent_of_zone": 29.6, "modes_as_cm-1_and_gruneisen_parameter": [[24, -1.3], [28, -1.1], [35, -1.1], [40, -1.8], [46, -1.3], [58, -1.5], [62, -1.1], [66, -0.1], [71, -0.5], [104, 1.2], [112, 1.4], [115, 1.5], [119, 1.6], [120, 1.5], [133, 1.5], [234, 1.9], [236, 1.84], [237, 1.82], [243, 1.7], [244, 1.69], [256, 1.43], [257, 1.42], [262, 1.49], [280, 1.1]]}, {"at": "q = (1/2, 1/3, 0)", "percent_of_zone": 14.8, "modes_as_cm-1_and_gruneisen_parameter": [[29, -1.3], [30, -1.4], [36, -0.6], [44, -1.6], [49, -1.4], [58, -0.8], [64, -0.8], [71, -0.8], [91, 0.7], [96, 1.1], [105, 1.2], [110, 1.3], [119, 1.8], [120, 1.7], [134, 1.6], [235, 1.81], [239, 1.77], [239, 1.75], [243, 1.75], [245, 1.73], [253, 1.47], [254, 1.43], [257, 1.52], [272, 1.18]]}, {"at": "q = (1/3, 1/3, 1/6)", "percent_of_zone": 29.6, "modes_as_cm-1_and_gruneisen_parameter": [[25, -1.8], [28, -1.5], [37, -0.8], [40, -2.0], [46, -1.2], [50, -1.7], [62, -0.8], [69, -0.8], [88, 0.7], [103, 1.1], [105, 1.2], [111, 1.4], [121, 1.7], [122, 1.6], [133, 1.5], [235, 1.81], [237, 1.81], [239, 1.78], [244, 1.71], [245, 1.71], [255, 1.45], [257, 1.4], [258, 1.53], [274, 1.19]]}, {"at": "q = (1/2, 1/3, 1/3)", "percent_of_zone": 14.8, "modes_as_cm-1_and_gruneisen_parameter": [[25, -2.5], [28, -1.8], [31, -1.1], [39, -2.3], [42, -1.9], [44, -1.9], [49, -1.1], [56, -0.9], [101, 1.0], [104, 1.2], [104, 1.0], [114, 1.1], [123, 1.6], [125, 1.5], [130, 1.5], [237, 1.75], [239, 1.73], [240, 1.72], [246, 1.75], [247, 1.76], [254, 1.45], [255, 1.41], [257, 1.47], [276, 1.25]]}]}, "ground_state": {"method": "r²SCAN+rVV10", "program": "dft", "energy_above_hull_meV_per_atom": 10, "magnetic_order": "none"}, "notes_on_the_results": {"notes": ["As a check, a set that samples the zone more coarsely (3 special wavevectors, in supercells of up to 32 atoms) gives a mean coefficient of 4.5 × 10⁻⁶/K and a mean Grüneisen parameter of 0.45, both at 300 K. Both sets were chosen by the learned potentials PET-OMAD and PET-MAD, which give −2.1 and 9.9 × 10⁻⁶/K for the mean coefficient at 300 K, on structures that the potentials relaxed and DFT didn't.", "At 100 K these wavevectors give a mean coefficient of 1.0 × 10⁻⁶/K, which may be far off and isn't counted as a result, since they stand poorly for the lowest modes.", "In the coarser set of wavevectors, the Grüneisen parameters of the groups of modes differ by up to 0.10, and their mean frequencies by up to 1%.", "Modes with a negative Grüneisen parameter, which stiffen as the crystal swells, take 4.7 × 10⁻⁶/K from the mean coefficient, which is 50% of what the rest adds. In the coarser set that share is 53%. They lie at 42 cm⁻¹ on average, with 63% of their kinetic energy on Te.", "In DFT the crystal has no imaginary mode at the wavevectors that were calculated for these numbers, near the volume that zero-point motion gives it. It is stable throughout the zone in the learned potentials PET-OMAD, PET-MAD and PET-OMat, on structures that the potentials relaxed and DFT didn't.", "A separate calculation of its harmonic spectrum, by frozen waves, found no imaginary mode at its own wavevectors."]}, "run_times": {"this_property": ["The learned potential PET-OMAD, relaxation, and quasi-harmonic phonons in supercells (8-atom unit cell): 60 s on 4 vCPUs (AMD EPYC).", "The learned potential PET-MAD, relaxation, and quasi-harmonic phonons in supercells (8-atom unit cell): 81 s on 4 vCPUs (AMD EPYC).", "The learned potential PET-OMat, relaxation, and quasi-harmonic phonons in supercells (8-atom unit cell): 55 s on 4 vCPUs (AMD EPYC).", "r²SCAN+rVV10 single point, 8 runs (8 atoms, 5×5×5 k-mesh): 11 to 13 s each on 4 vCPUs (AMD EPYC), summing to 96 s.", "r²SCAN+rVV10 single point, 42 runs (32 atoms, 24 k-points): 25 to 46 s each on 16 vCPUs (AMD EPYC), summing to 25 min.", "r²SCAN+rVV10 single point, 4 runs (48 atoms, 25 k-points): 2.9 to 8.2 min each on 16 vCPUs (Intel Xeon), summing to 18 min.", "r²SCAN+rVV10 single point, 90 runs: from 2.1 min (16 atoms, 50 k-points) to 18 min (48 atoms, 16 k-points) on 4 vCPUs (Intel Xeon), summing to 14 h.", "Together these used 67 vCPU-hours."]}}